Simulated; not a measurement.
{"formula": "TmZn", "space_group": "Pm-3m", "property": "plasma frequency and Fermi velocity", "method": {"name": "r²SCAN", "program": "Our DFT code and BoltzTraP2 26.3.1", "known_error": "In our tests on 28 metals, its plasma frequencies missed the measured ones by 13% in the median and were mostly too high, most of all in the magnets Fe and FeSn, at 1.7 and 2.6 times the measured."}, "notes": ["BoltzTraP2 interpolated the bands from 408 irreducible k-points. The sums over the Fermi surface are at 300 K, without spin–orbit coupling. The plasma frequency is Drude's, unscreened. All electrons are taken to have one mean free path λ, which isn't calculated. Correlations that make electrons heavier are left out.", "The remaining notes are on the crystal's structure and ground state.", "Tm is calculated as trivalent, with its 4f electrons held in the core, so their moment and levels are left out. Its PAW file is pslibrary's, regenerated with an added f projector that was set by agreement with VASP."], "values": {"plasma_frequency_eV": 4.83, "rms_fermi_velocity_1e5_m_per_s": 5.1, "resistivity_times_mean_free_path_1e-16_ohm_m2": 11.2}, "structure": {"cell": {"a": 3.49}, "sites": [["Tm", "1a", 0, 0, 0], ["Zn", "1b", 0.5, 0.5, 0.5]], "relaxed_in": "r²SCAN", "starting_structure": "a measured one from the Crystallography Open Database"}, "ground_state": {"method": "r²SCAN", "program": "our DFT code", "energy_above_hull_meV_per_atom": 0, "magnetic_order_without_4f_moments": "none"}, "notes_on_the_results": {"notes": ["On their own k-mesh, these sums have 0.73 states per eV and atom at the Fermi level."]}, "run_times": {"this_property": ["Our DFT code, r²SCAN single point with band energies, 5 runs (2 atoms, 11×11×11 k-mesh): from 6 s (bands at 84 k-points) to 7 s (bands at 320 k-points) on 4 vCPUs (AMD EPYC), summing to 32 s.", "BoltzTraP2, band interpolation and Boltzmann transport, 3 runs (2 atoms, 3 bands): from 7 s (84 irreducible k-points) to 8 s (408 irreducible k-points) on 4 vCPUs (Intel Xeon), summing to 22 s.", "Together these used 3.6 vCPU-minutes."]}}